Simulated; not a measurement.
{"formula": "C14H15N3", "space_group": "Cc", "property": "band gap", "method": {"name": "HSE06, without phonons or spin–orbit coupling, but for the values that name the coupling", "program": "dft", "known_error": "In our tests on crystals of molecules or rare-gas atoms, HSE06's gap was 2 to 4.6 eV narrower than our G₀W₀'s and 3.8 narrower than one measured band gap, though 0.3 above one edge of absorption."}, "notes": ["Coordinates of k are in the reciprocal axes of the conventional cell."], "values": {"band_gap_eV": 4.37, "gap_type": "indirect", "valence_top_at": "zone-boundary point k = (0, 1, 0)", "conduction_bottom_at": "zone-boundary point k = (0.5, 0.5, −0.5)", "least_direct_gap_eV": 4.42, "least_direct_gap_at": "zone-boundary point k = (0.5, 0.5, −0.5)", "band_gap_with_spin_orbit_eV": 4.37}, "structure": {"cell": {"a": 10.809, "b": 12.367, "c": 9.298, "beta": 114.61}, "sites": [["C", "4a", 0, 0.0249, 0], ["C", "4a", 0, 0.2653, 0.0365], ["C", "4a", 0.0344, 0.373, 0.073], ["C", "4a", 0.0515, 0.185, 0.1536], ["C", "4a", 0.1235, 0.4034, 0.2254], ["C", "4a", 0.1404, 0.2167, 0.3069], ["C", "4a", 0.1768, 0.3245, 0.3413], ["C", "4a", 0.1951, 0.0919, 0.9493], ["C", "4a", 0.2299, 0.1271, 0.8275], ["C", "4a", 0.2932, 0.0955, 0.1056], ["C", "4a", 0.3245, 0.4074, 0.0218], ["C", "4a", 0.361, 0.1622, 0.8609], ["C", "4a", 0.4228, 0.134, 0.1377], ["C", "4a", 0.4581, 0.1664, 0.0167], ["H", "4a", 0.0602, 0.3055, 0.5434], ["H", "4a", 0.0297, 0.007, 0.7975], ["H", "4a", -0.009, 0.4347, -0.0174], ["H", "4a", 0.1508, 0.4876, 0.2526], ["H", "4a", 0.1532, 0.1251, 0.7065], ["H", "4a", 0.1833, 0.1553, 0.3979], ["H", "4a", 0.2478, 0.3467, 0.4601], ["H", "4a", 0.2693, 0.0664, 0.2007], ["H", "4a", 0.2721, 0.4793, 0.0354], ["H", "4a", 0.2503, 0.3504, 0.9432], ["H", "4a", 0.3876, 0.1857, 0.7647], ["H", "4a", 0.3748, 0.3687, 0.1376], ["H", "4a", 0.4336, 0.3837, 0.88], ["H", "4a", 0.4309, 0.2578, 0.4176], ["H", "4a", 0.498, 0.1368, 0.2592], ["N", "4a", 0.0096, 0.0776, 0.1261], ["N", "4a", 0.0647, 0.0484, 0.9043], ["N", "4a", 0.4185, 0.4366, 0.9539]], "relaxed_in": "r²SCAN+rVV10", "starting_structure": "a measured one from the Crystallography Open Database"}, "ground_state": {"method": "r²SCAN+rVV10", "program": "dft", "energy_above_hull_meV_per_atom": 158, "band_gap_eV": 3.61, "magnetic_order": "none"}, "notes_on_the_results": {"notes": ["Spin–orbit coupling doesn't change the gap in r²SCAN on this structure, and so is taken not to change HSE06's.", "The remaining notes are on the crystal's structure and ground state.", "Its volume ends 8% smaller than in the measured structure from which it began. The calculation leaves out thermal and zero-point expansion."]}, "run_times": {"this_property": ["HSE06 single point with band energies (64 atoms, 12 k-points, bands at 3 k-points): 33 s on 16 vCPUs (AMD EPYC).", "r²SCAN single point, 2 runs (64 atoms): 11 s (3×3×3 k-mesh) and 26 s (84 k-points) on 16 vCPUs (AMD EPYC).", "r²SCAN single point with band energies, 2 runs (64 atoms, 3×3×3 k-mesh): 29 s (bands at 52 k-points) and 34 s (bands at 61 k-points) on 16 vCPUs (AMD EPYC).", "r²SCAN+SOC single point with band energies (64 atoms, 3×3×3 k-mesh, with a search for the band edges over many further k-points): 2.3 min on 16 vCPUs (AMD EPYC).", "Together these used 73 vCPU-minutes.", "Of these, the runs added for a study of the band edges with spin–orbit coupling (methods run: r²SCAN, r²SCAN+SOC) used 64 vCPU-minutes.", "A calculation may also rest on runs that weren't added for it."]}}